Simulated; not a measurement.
{"formula": "YH3", "space_group": "P6_3cm", "property": "electric field gradients and quadrupole couplings", "method": {"name": "r²SCAN", "program": "dft", "known_error": "In our tests on 74 crystals, 83 quadrupole couplings of various elements lay typically 10% from the measured ones, and within 25% four times in five, though small ones can be far off."}, "notes": ["The gradients are for atoms at rest. Vzz is the tensor's principal value of largest size. A coupling is the size of eQVzz/h, for the isotope's tabulated quadrupole moment Q (Stone, IAEA, INDC(NDS)-0833, 2021). A site's number counts its element's sites in the structure's order.", "Our tests had no ²H."], "caution": "The crystal's structure or ground state is in some doubt; see the notes after the results.", "structure": {"cell": {"a": 6.331, "c": 6.607}, "sites": [["Y", "6c", 0.3292, 0, 0], ["H", "2a", 0, 0, 0.0651], ["H", "4b", "1/3", "2/3", 0.4545], ["H", "6c", 0.3001, 0, 0.3403], ["H", "6c", 0.3571, 0, 0.6586]], "relaxed_in": "r²SCAN", "starting_structure": "a calculated one from the Materials Project"}, "values": {"sites": {"Y": {"Vzz_1e21_V_per_m2": 3.65, "asymmetry": 0.4}, "H1": {"Vzz_1e21_V_per_m2": -0.57, "asymmetry": 0.0, "Vzz_axis": "along c", "isotope": "2H", "quadrupole_coupling_size_MHz": 0.039, "highest_NQR_line_MHz": 0.029}, "H2": {"Vzz_1e21_V_per_m2": -0.56, "asymmetry": 0.0, "Vzz_axis": "along c", "isotope": "2H", "quadrupole_coupling_size_MHz": 0.039, "highest_NQR_line_MHz": 0.029}, "H3": {"Vzz_1e21_V_per_m2": -0.26, "asymmetry": 0.48, "Vzz_axis": "at 63° to the line to its nearest atom, an H", "isotope": "2H", "quadrupole_coupling_size_MHz": 0.018, "highest_NQR_line_MHz": 0.016}, "H4": {"Vzz_1e21_V_per_m2": 0.197, "asymmetry": 0.61, "Vzz_axis": "at 39° to the line to its nearest atom, an H", "isotope": "2H", "quadrupole_coupling_size_MHz": 0.014, "highest_NQR_line_MHz": 0.012}}}, "ground_state": {"method": "r²SCAN", "program": "dft", "energy_above_hull_meV_per_atom": 0, "magnetic_order": "none"}, "notes_on_the_results": {"notes": ["The remaining notes are on the crystal's structure and ground state.", "In r²SCAN, a gap as narrow as this crystal's is often half the real one, or less."]}, "run_times": {"this_property": ["r²SCAN single point with electric field gradients (24 atoms, 6×6×6 k-mesh): 10 s on 4 vCPUs (AMD EPYC)."]}}